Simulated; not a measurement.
{"formula": "K2PdBrCl3", "space_group": "Amm2", "property": "band gap", "method": {"name": "HSE06, without phonons or spin–orbit coupling, but for the values that name the coupling", "program": "dft", "known_error": "We have no test on such crystals, and in our tests on nine compounds of Pd, Pt or Ir without moments, none an oxide, fluoride or chloride, HSE06 missed the measured gap by 0.3 eV on average, either way."}, "notes": ["If this gap lies between the filled and the empty d levels of Pd, excitations within that shell can absorb light far below it.", "Coordinates of k are in the reciprocal axes of the conventional cell."], "values": {"band_gap_eV": 2.73, "gap_type": "direct", "valence_top_at": "zone-boundary point k = (0, 1, 0)", "conduction_bottom_at": "zone-boundary point k = (0, 1, 0)", "least_direct_gap_eV": 2.73, "band_gap_with_spin_orbit_eV": 2.69}, "structure": {"cell": {"a": 4.062, "b": 10.299, "c": 9.721}, "sites": [["K", "4d", 0, 0.2394, 0], ["Pd", "2b", 0.5, 0, 0.2517], ["Br", "2b", 0.5, 0, 0.5024], ["Cl", "2b", 0.5, 0, 0.0113], ["Cl", "4e", 0.5, 0.2249, 0.2514]], "relaxed_in": "r²SCAN+rVV10", "starting_structure": "a calculated one from the Materials Project"}, "ground_state": {"method": "r²SCAN+rVV10", "program": "dft", "energy_above_hull_meV_per_atom": 1, "band_gap_eV": 1.51, "magnetic_order": "none"}, "notes_on_the_results": {"notes": ["The gap with spin–orbit coupling is HSE06's, less the 0.04 eV that the coupling takes from the gap in r²SCAN on this structure."]}, "run_times": {"this_property": ["HSE06 single point with band energies (7 atoms, 54 k-points, bands at 6 k-points): 10 s on 16 vCPUs (AMD EPYC).", "r²SCAN single point, 2 runs (7 atoms): 6 s (48 k-points) and 9 s (192 k-points) on 4 vCPUs (AMD EPYC).", "r²SCAN single point with band energies, 2 runs (7 atoms, 48 k-points): 6 s (bands at 10 k-points) and 10 s (bands at 68 k-points) on 4 vCPUs (AMD EPYC).", "r²SCAN+SOC single point with band energies (7 atoms, 48 k-points, with a search for the band edges over many further k-points): 17 s on 16 vCPUs (AMD EPYC).", "Together these used 9.3 vCPU-minutes.", "Of these, the runs added for a study of the band edges with spin–orbit coupling (methods run: r²SCAN, r²SCAN+SOC) used 6.6 vCPU-minutes.", "A calculation may also rest on runs that weren't added for it."]}}